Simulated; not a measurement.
{"formula": "Dy3Ag4Sn4", "space_group": "Immm", "property": "shifts of the vibrations at Γ with pressure", "method": {"name": "harmonic modes at Γ, from force constants by perturbation theory in r²SCAN, in cells with 2% less and more volume, with the shape and atoms relaxed", "program": "Our DFT code, with our own scripts for the modes and their slopes", "known_error": "In our only test on a metal, Sb, the slope was nearly twice the measured one, while in 14 insulators without moments, half of 62 measured slopes, all under 10 cm⁻¹ per GPa, were met within 0.4."}, "notes": ["A Grüneisen parameter is −d ln ν/d ln V, and a slope is that times the frequency over the bulk modulus, both at zero pressure and 0 K.", "A line whose frequency is imaginary or zero is given no shift.", "Under 50 cm⁻¹ neither a Grüneisen parameter nor a slope counts as a value, since a small error in the forces can change them much.", "In our tests, two codes' Grüneisen parameters differed by up to 0.15 for lines above 170 cm⁻¹, and mostly by up to 0.4 for those from 90 to 150, and none under 90 was compared. For a line near 90 cm⁻¹ that pressure softens fast, they were −5.9 and −4.4.", "In our tests on 20 non-magnetic metals in r²SCAN, 1.5 times the k-points along each axis changed the highest line's Grüneisen parameter by 3% or less in 18, and by 10 and 14% in the other two.", "A negative frequency is an imaginary one.", "The k-points can move a metal's low modes far: in our tests a denser mesh raised one by half in one metal, and made a large imaginary one real in another.", "Wavevectors q are in the reciprocal axes of the conventional cell.", "Our tests of these vibrations against measurement had no crystal with a partly filled 4f shell in the core.", "The values leave out spin–orbit coupling.", "The remaining notes are on the crystal's structure and ground state.", "Dy is calculated as trivalent, with its 4f electrons held in the core, so their moment and levels are left out. Its PAW file is pslibrary's, regenerated with an added f projector that was set by agreement with VASP.", "r²SCAN puts grey tin, the reference for Sn, about 0.1 eV per atom too far below white tin, the metal (against the real difference in Mehl et al., arXiv:2010.07168). So a metal's formation energy can be about 0.1 eV too high for each Sn atom, as our fit to measured intermetallics also finds, with a wide scatter. That changes its energy above the hull only where elemental Sn is a competing phase.", "The ground state's values with spin–orbit coupling are our DFT code's without it, plus the changes that VASP finds in r²SCAN, since our DFT code can't add it with our PAW files that hold 4f electrons in the core."], "caution": "Some of these results are doubtful; see the notes after them.", "structure": {"cell": {"a": 4.55, "b": 7.326, "c": 15.206}, "sites": [["Dy", "2a", 0, 0, 0], ["Dy", "4j", 0.5, 0, 0.3713], ["Ag", "8l", 0, 0.3019, 0.3284], ["Sn", "4h", 0, 0.1955, 0.5], ["Sn", "4i", 0, 0, 0.2144]], "relaxed_in": "r²SCAN", "starting_structure": "a calculated one from the Materials Project"}, "values": {"highest_mode_slope_cm-1_per_GPa": 4.4, "highest_mode_gruneisen_parameter": 1.98, "least_gruneisen_parameter_of_modes_from_50_cm-1": 1.66, "modes": [{"frequency_cm-1": -16, "symmetry": "B3g", "allowed_in": "Raman", "gruneisen_parameter": null, "slope_cm-1_per_GPa": null, "kinetic_energy_and_motion": "Ag 54%, Sn 37%"}, {"frequency_cm-1": 38, "symmetry": "B2g", "allowed_in": "Raman", "gruneisen_parameter": null, "slope_cm-1_per_GPa": null, "kinetic_energy_and_motion": "Ag 69%, Sn 30%"}, {"frequency_cm-1": 49, "symmetry": "B2u", "allowed_in": "infrared", "gruneisen_parameter": null, "slope_cm-1_per_GPa": null, "kinetic_energy_and_motion": "Ag 42%, Sn 39%, Dy 19%"}, {"frequency_cm-1": 50, "symmetry": "B3u", "allowed_in": "infrared", "gruneisen_parameter": null, "slope_cm-1_per_GPa": null, "kinetic_energy_and_motion": "Sn 40%, Ag 30%, Dy 30%"}, {"frequency_cm-1": 72, "symmetry": "B3g", "allowed_in": "Raman", "gruneisen_parameter": 2.5, "slope_cm-1_per_GPa": 2.1, "kinetic_energy_and_motion": "Dy 81%, Ag 16%"}, {"frequency_cm-1": 74, "symmetry": "Ag", "allowed_in": "Raman", "gruneisen_parameter": 1.8, "slope_cm-1_per_GPa": 1.6, "kinetic_energy_and_motion": "Ag 50%, Sn 48%"}, {"frequency_cm-1": 76, "symmetry": "B1u", "allowed_in": "infrared", "gruneisen_parameter": 2.3, "slope_cm-1_per_GPa": 2.1, "kinetic_energy_and_motion": "Dy 78%"}, {"frequency_cm-1": 82, "symmetry": "B2u", "allowed_in": "infrared", "gruneisen_parameter": 2.1, "slope_cm-1_per_GPa": 2.1, "kinetic_energy_and_motion": "Dy 81%, Sn 17%"}, {"frequency_cm-1": 89, "symmetry": "B1g", "allowed_in": "Raman", "gruneisen_parameter": 1.9, "slope_cm-1_per_GPa": 2.0, "kinetic_energy_and_motion": "Sn 89%"}, {"frequency_cm-1": 91, "symmetry": "Ag", "allowed_in": "Raman", "gruneisen_parameter": 2.1, "slope_cm-1_per_GPa": 2.3, "kinetic_energy_and_motion": "Dy 76%, Ag 16%"}, {"frequency_cm-1": 94, "symmetry": "B2g", "allowed_in": "Raman", "gruneisen_parameter": 2.4, "slope_cm-1_per_GPa": 2.7, "kinetic_energy_and_motion": "Dy 98%"}, {"frequency_cm-1": 95, "symmetry": "Au", "allowed_in": "neither Raman nor infrared", "gruneisen_parameter": 2.5, "slope_cm-1_per_GPa": 2.9, "kinetic_energy_and_motion": "Ag 100%"}, {"frequency_cm-1": 95, "symmetry": "B3u", "allowed_in": "infrared", "gruneisen_parameter": 2.3, "slope_cm-1_per_GPa": 2.6, "kinetic_energy_and_motion": "Dy 88%"}, {"frequency_cm-1": 96, "symmetry": "B1u", "allowed_in": "infrared", "gruneisen_parameter": 2.3, "slope_cm-1_per_GPa": 2.6, "kinetic_energy_and_motion": "Dy 70%, Ag 26%"}, {"frequency_cm-1": 97, "symmetry": "B3g", "allowed_in": "Raman", "gruneisen_parameter": 2.2, "slope_cm-1_per_GPa": 2.6, "kinetic_energy_and_motion": "Ag 85%"}, {"frequency_cm-1": 101, "symmetry": "B1g", "allowed_in": "Raman", "gruneisen_parameter": 2.4, "slope_cm-1_per_GPa": 3.0, "kinetic_energy_and_motion": "Ag 89%"}, {"frequency_cm-1": 102, "symmetry": "B2u", "allowed_in": "infrared", "gruneisen_parameter": 2.3, "slope_cm-1_per_GPa": 2.9, "kinetic_energy_and_motion": "Ag 44%, Dy 43%"}, {"frequency_cm-1": 122, "symmetry": "B1u", "allowed_in": "infrared", "gruneisen_parameter": 1.9, "slope_cm-1_per_GPa": 2.8, "kinetic_energy_and_motion": "Sn 70%, Ag 19%"}, {"frequency_cm-1": 126, "symmetry": "B3u", "allowed_in": "infrared", "gruneisen_parameter": 2.1, "slope_cm-1_per_GPa": 3.2, "kinetic_energy_and_motion": "Sn 52%, Dy 47%"}, {"frequency_cm-1": 126, "symmetry": "Ag", "allowed_in": "Raman", "gruneisen_parameter": 2.1, "slope_cm-1_per_GPa": 3.3, "kinetic_energy_and_motion": "Ag 66%, Dy 19%"}, {"frequency_cm-1": 131, "symmetry": "B2u", "allowed_in": "infrared", "gruneisen_parameter": 2.1, "slope_cm-1_per_GPa": 3.3, "kinetic_energy_and_motion": "Sn 42%, Ag 38%, Dy 20%"}, {"frequency_cm-1": 135, "symmetry": "B1u", "allowed_in": "infrared", "gruneisen_parameter": 2.3, "slope_cm-1_per_GPa": 3.8, "kinetic_energy_and_motion": "Ag 74%, Sn 20%"}, {"frequency_cm-1": 147, "symmetry": "B3g", "allowed_in": "Raman", "gruneisen_parameter": 1.9, "slope_cm-1_per_GPa": 3.4, "kinetic_energy_and_motion": "Sn 90%"}, {"frequency_cm-1": 147, "symmetry": "B2u", "allowed_in": "infrared", "gruneisen_parameter": 2.2, "slope_cm-1_per_GPa": 3.8, "kinetic_energy_and_motion": "Sn 54%, Ag 43%"}, {"frequency_cm-1": 158, "symmetry": "Ag", "allowed_in": "Raman", "gruneisen_parameter": 2.1, "slope_cm-1_per_GPa": 3.9, "kinetic_energy_and_motion": "Ag 62%, Sn 36%"}, {"frequency_cm-1": 171, "symmetry": "Ag", "allowed_in": "Raman", "gruneisen_parameter": 1.66, "slope_cm-1_per_GPa": 3.4, "kinetic_energy_and_motion": "Sn 93%"}, {"frequency_cm-1": 177, "symmetry": "B3u", "allowed_in": "infrared", "gruneisen_parameter": 1.97, "slope_cm-1_per_GPa": 4.2, "kinetic_energy_and_motion": "Sn 69%, Ag 31%"}, {"frequency_cm-1": 178, "symmetry": "B1u", "allowed_in": "infrared", "gruneisen_parameter": 2.06, "slope_cm-1_per_GPa": 4.4, "kinetic_energy_and_motion": "Sn 62%, Ag 38%"}, {"frequency_cm-1": 180, "symmetry": "B3g", "allowed_in": "Raman", "gruneisen_parameter": 2.03, "slope_cm-1_per_GPa": 4.4, "kinetic_energy_and_motion": "Sn 63%, Ag 37%"}, {"frequency_cm-1": 186, "symmetry": "B2g", "allowed_in": "Raman", "gruneisen_parameter": 1.98, "slope_cm-1_per_GPa": 4.4, "kinetic_energy_and_motion": "Sn 68%, Ag 31%"}], "bulk_modulus_GPa": 83, "percent_change_of_axes_for_1_percent_of_volume": {"a": 0.31, "b": 0.35, "c": 0.34}}, "ground_state": {"method": "r²SCAN", "program": "our DFT code", "energy_above_hull_meV_per_atom": 9, "magnetic_order_without_4f_moments": "none"}, "notes_on_the_results": {"notes": ["If it's really a metal, free electrons largely hide the infrared lines.", "The lowest frequency is too near zero to tell whether the crystal would distort, since for such a vibration a real one under 20 cm⁻¹ can't be told from an imaginary one.", "Its harmonic spectrum, by frozen waves, leaves it unsettled whether any mode is imaginary. The lowest came out at 19i cm⁻¹ at q = (1/2, 0, 1/2)."]}, "run_times": {"this_property": ["Our DFT code, r²SCAN relaxation in a fixed cell, 6 runs (11 atoms, 432 k-points): from 24 s (4 steps) to 77 s (2 steps) on 16 vCPUs, summing to 5.2 min.", "Our DFT code, r²SCAN DFPT Γ-point phonons with their ground state, 3 runs (11 atoms, 432 k-points): 32 to 55 min each on 16 vCPUs (Intel Xeon), summing to 2.0 h.", "Together these used 34 vCPU-hours."]}}